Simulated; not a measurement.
{"formula": "La2Mg4IrCu", "space_group": "Amm2", "property": "optical response and colour of a metal", "method": {"name": "r²SCAN", "program": "dft", "known_error": "In our tests on 21 metals, its reflectance near 633 nm missed the measured one by 4 percentage points in the median, but by 19 to 28 in copper, TiN and AuAl₂, and in an earlier test by 38 in VN."}, "notes": ["The spectrum is that of independent particles, without local fields or spin–orbit coupling. The free electrons' damping isn't calculated, but taken as 0.1 eV. The transitions between bands are smeared by 0.1 eV, and their lifetimes, which would smooth peaks and dips, are left out.", "A reflectance is a flat surface's at normal incidence, and the colour is that of its mirror reflection in daylight. They and ε are means over polarisations. The film is free-standing and has that mean ε, and the sunlight is AM1.5G. The sphere is far smaller than the wavelength, and a value for a range is a mean over photon energy.", "r²SCAN misplaces the f levels of La, so the transitions from or to them are unreliable.", "The lowest plasmon is taken as the first energy at which ε₁ rises through zero with an ε₂ under 2, or under 5 if that zero is sharp. The strongest peak of energy loss can lie far higher. Over 8 eV ε₁ often grazes zero, so the plasmon can be many eV wide, and another zero could have counted. Its energy hasn't been tested against measurement."], "values": {"unscreened_plasma_energy_of_free_electrons_eV": 2.94, "least_unscreened_plasma_energy_over_polarisations_eV": 1.92, "polarisation_of_plasmon_and_onset": "along b", "lowest_plasmon_eV": 11.72, "interband_onset_eV": null, "reflectance_percent": {"450 nm": 56, "550 nm": 58, "633 nm": 59, "650 nm": 59}, "permittivity_at_633_nm": {"ε1": -4.5, "ε2": 22}, "interband_ε2": {"0.5 eV": 64, "0.75 eV": 44, "1 eV": 30, "1.25 eV": 28, "1.5 eV": 25, "2 eV": 21, "3 eV": 11, "5 eV": 5.2}, "plasmonic_quality_−ε1/ε2_at_633_nm": 0.21, "colour_CIELAB": {"L*": 81, "a*": 1, "b*": 2, "C*": 2}, "sunlight_absorbed_by_an_opaque_piece_percent": 40, "daylight_through_a_10_nm_film_percent": 25, "width_of_hyperbolic_range_eV": 0.0, "absorption_of_a_small_sphere_in_water_um2_per_um3": {"400 to 700 nm": 18, "700 to 1350 nm": 5.3}, "mean_interband_ε2_from_800_to_2500_nm": 36}, "structure": {"cell": {"a": 8.324, "b": 4.307, "c": 10.298}, "sites": [["La", "2a", 0, 0, 0], ["La", "2b", 0.5, 0, 0.1191], ["Mg", "4c", 0.1925, 0, 0.7175], ["Mg", "4c", 0.3017, 0, 0.4055], ["Ir", "2a", 0, 0, 0.2823], ["Cu", "2b", 0.5, 0, 0.8319]], "relaxed_in": "r²SCAN", "starting_structure": "a calculated one from the Open Quantum Materials Database"}, "ground_state": {"method": "r²SCAN", "program": "dft", "energy_above_hull_meV_per_atom": 0, "magnetic_order": "none"}, "notes_on_the_results": {"notes": ["The free electrons' plasma energy is 2.94 eV (2.5 along a, 4.0 along b and 1.9 along c). The plasmon is given for light polarised along b, where the crystal conducts best. With the transitions between bands, the lowest plasmon lies at 11.72 eV, where that polarisation's ε₁ rises through zero and ε₂, with the free electrons' part, is 0.65.", "For light polarised along b, the ε₂ of the transitions between bands is already over 1 at 0.3 eV, the lowest energy that is looked at, so no onset is given. A clear window, in which it stays under 1 just above the plasmon, is looked for only where the plasmon lies under 5 eV.", "At 633 nm, depending on the polarisation, it reflects 58% along a, 61% along b and 59% along c, a contrast of 4 points by the unrounded values.", "The absorption of a small sphere of it in water has no strong, clear peak between 0.5 and 5 eV, but rises to 96 μm² per μm³ by 5 eV. The sphere's plasmon needs ε₁ near −3.5 and a small ε₂.", "From 0.88 eV to 1.68 eV, ε₁ is negative for one polarisation and positive for another. But to count as hyperbolic it has to be larger in size than ε₂ in both, and no such range is 0.05 eV wide. Within that stretch it comes nearest at 1.04 eV, where ε is −1.3 + 32i along a, −10 + 31i along b and 7.6 + 31i along c."]}, "run_times": {"this_property": ["r²SCAN single point with independent-particle optics (8 atoms, 400 k-points, 200-point k-mesh for the optics, 132 bands, k·p interpolation between the k-points): 2.4 min on 4 vCPUs (AMD EPYC)."]}}